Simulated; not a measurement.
{"formula": "Co5Al3", "space_group": "Cmmm", "property": "orbital make-up of the electronic states", "method": {"name": "r²SCAN, with Löwdin's projections of the states", "program": "our DFT code", "known_error": "In our tests on 61 crystals, our DFT code and VASP agreed within 0.05 eV on a centre and 1 point on a share nine times in ten, but another choice of orbitals often changes a share by 10 to 60% of itself, and typically moves a centre by 0.1 eV, or by 0.3 for an early metal's d and 0.7 for a metal's p."}, "notes": ["Our DFT code projects the states on free atoms' orbitals, made orthogonal by Löwdin's method, and our own script averages over energy, so counts and shares are approximate.", "A shell's centre is the mean energy of the middle 80% of its filled states, over all its element's atoms, and its marks are the means around their 10% and 90% points. Its count includes its share of the bonds, so a formally empty shell has one too.", "Energies are from the Fermi level, and states are counted down to −12 eV, or −17 for Al 3p. A shell may have gaps between its marks, so its centre is a mean and needn't be a level. Weight in a distant band can pull a mark far out, and the centre too.", "Densities of states are of both spins, and are converged to about 5%, except beside narrow peaks and in dips. Those at the Fermi level are averaged over about 0.1 eV, so beside a steep edge they take in its tail.", "The rest of the states lies in shells that aren't named, such as most elements' outer s, or in no orbital, as between the atoms. Most metals' empty p shells aren't projected on, so their neighbours' counts and shares take in part of that weight.", "The remaining notes are on the crystal's structure and ground state.", "r²SCAN puts the magnetic metals Cr, Fe and Co too low in energy beside many of their compounds, so one that has been made can seem unstable, most of all where that element is among its competing phases.", "r²SCAN can give a metal moments that are too large, or that the real one lacks, and can choose the wrong order."], "values": {"filled_shells": {"Co 3d": {"electrons_per_atom": 7.9, "centre_eV": -2.4, "lower_mark_eV": -4.7, "upper_mark_eV": -0.8}, "Al 3p": {"electrons_per_atom": 2.5, "centre_eV": -4.25, "lower_mark_eV": -7.9, "upper_mark_eV": -1.4}}, "states_at_the_fermi_level_per_eV_per_atom": 0.21, "mean_states_per_eV_per_atom_in_ranges_from_the_fermi_level": {"−1.5 to 0 eV": 1.09, "−0.3 to 0 eV": 0.2, "0 to 0.3 eV": 0.3, "0 to 1.5 eV": 0.56}, "shares_at_the_fermi_level_percent": {"Co 3d": 56, "Al 3p": 29, "the rest": 15}, "states_at_the_fermi_level_per_eV_per_atom_of_its_element": {"Co 3d": 0.19, "Al 3p": 0.16}}, "structure": {"cell": {"a": 5.672, "b": 8.022, "c": 4.015}, "sites": [["Co", "2a", 0, 0, 0], ["Co", "4e", 0.25, 0.25, 0], ["Co", "4h", 0.2416, 0, 0.5], ["Al", "2b", 0.5, 0, 0], ["Al", "4j", 0, 0.2516, 0.5]], "relaxed_in": "r²SCAN", "starting_structure": "a calculated one from the Alexandria database"}, "ground_state": {"method": "r²SCAN", "program": "our DFT code", "energy_above_hull_meV_per_atom": 26, "magnetic_order": "ferromagnetic"}, "notes_on_the_results": {"notes": ["Within 1.5 eV of the Fermi level the density of states, per eV and atom and averaged over about 0.1 eV, is highest (1.77) at −1.15 eV. Within 1.5 eV of the Fermi level it is lowest (0.20) at −0.10 eV."]}, "run_times": {"this_property": ["Our DFT code, r²SCAN single point with density of states (8 atoms, 576 k-points, 3,136-point k-mesh for the density of states, spin-polarised): 47 s on 16 vCPUs (AMD EPYC)."]}}